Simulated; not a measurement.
{"formula": "VMn4Co10Si5", "space_group": "R-3m", "property": "relaxed structure and formation energy", "method": {"name": "r²SCAN", "program": "dft", "known_error": "On magnetic metals in our tests, it missed measured formation enthalpies by 0.08 eV per atom and volumes by 2% on average. Its competing phases and elements may have used any of our builds. Put on one zero, their energies agreed within 0.13 meV per atom in nine of ten, but about one magnetic run in fifty ended in another state."}, "notes": ["A learned potential took the relaxation's first steps, and DFT finished it. No distortion of lower symmetry was looked for, except any that an order of spins or orbitals brings, so the crystal may be unstable against one.", "The hull is built from a list of measured and predicted phases of these elements, in the same method. Most of those were relaxed by a learned potential and then loosely by DFT, which in a few left the potential's cell as it was.", "In our tests the cohesive energies of 22 transition metals missed by 0.4 eV per atom on average, and a compound carries its elements' errors in proportion.", "The states at the Fermi level are averaged over about 0.1 eV.", "A label such as Mn1 counts that element's sites, in the structure's order.", "Our list of phases has no other structure of this formula, so none was compared.", "r²SCAN puts the magnetic metals Cr, Fe and Co too low in energy beside many of their compounds, so one that has been made can seem unstable, most of all where that element is among its competing phases. In our tests, the formation energies of CoSb, Co₂P, Zr₂Co, HfCo₂, FeGe, FeSi and Cr₃Si lay about 0.1 to 0.2 eV per atom above measured ones, but those of Pt's alloys with Cr or Fe (CrPt₃, FePt, FePt₃ and Fe₃Pt) lay about as far below.", "r²SCAN can give a metal moments that are too large, or that the real one lacks, and can choose the wrong order."], "values": {"formation_energy_eV_per_atom": -0.494, "energy_above_hull_meV_per_atom": 0, "cohesive_energy_eV_per_atom": 4.9, "band_gap_eV": 0.0, "states_at_fermi_level_per_eV_per_atom": 0.26, "unenhanced_sommerfeld_coefficient_mJ_per_K2_per_mol_of_atoms": 0.6, "density_g_per_cm3": 7.57, "volume_Å3_per_atom": 10.97, "magnetic_order": "ferromagnetic", "kind_of_order_is_decided_in_this_method": true, "net_moment_μB_per_formula_unit": 23.0, "dimensions_of_bonding": 3, "is_polar": false, "nearest_neighbours_Å": {"Co–Si": 2.38, "V–Co": 2.39, "Mn–Co": 2.41}, "neighbours": {"V": "8 Co (2 at 2.39 and 6 at 2.42 Å) and 6 Si at 2.82 Å", "Mn1 and Mn2": "8 Co at 2.41 to 2.46 Å and 6 Si at 2.78 to 2.81 Å", "Co1": "1 V at 2.39 Å, 4 Si (3 at 2.40 and 1 at 2.48 Å), 3 Mn at 2.44 Å and 6 Co (3 at 2.80 and 3 at 2.82 Å)", "Co2, Co3 and Co5": "4 Si at 2.38 to 2.43 Å, 4 Mn at 2.41 to 2.43 Å and 6 Co at 2.80 to 2.82 Å", "Co4": "3 V at 2.42 Å, 4 Si (1 at 2.43 and 3 at 2.45 Å), 1 Mn at 2.46 Å and 6 Co (3 at 2.77 and 3 at 2.80 Å)", "Si1 and Si2": "8 Co at 2.40 to 2.48 Å and 6 Mn at 2.79 to 2.81 Å", "Si3": "8 Co at 2.38 to 2.45 Å, 3 Mn at 2.78 Å and 3 V at 2.82 Å"}, "shortest_distances_of_other_pairs_Å": {"Si–Si": 3.94, "Mn–Mn": 3.95, "V–V": 3.96, "V–Mn": 3.96}, "lowest_mixture_of_other_formulas": [{"formula": "Co2MnSi", "space_group": "Fm-3m", "share_of_atoms": 0.6, "formation_energy_eV_per_atom": -0.49, "structure_is_from": "the Materials Project"}, {"formula": "VMnCo4Si2", "space_group": "P4/mmm", "share_of_atoms": 0.4, "formation_energy_eV_per_atom": -0.497, "structure_is_from": "our own calculations"}], "energy_above_that_mixture_meV_per_atom": -1}, "structure": {"cell": {"a": 3.961, "c": 48.437}, "sites": [["V", "3a", 0, 0, 0], ["Mn", "6c", 0, 0, 0.1999], ["Mn", "6c", 0, 0, 0.4002], ["Co", "6c", 0, 0, 0.0493], ["Co", "6c", 0, 0, 0.15], ["Co", "6c", 0, 0, 0.2501], ["Co", "6c", 0, 0, 0.3494], ["Co", "6c", 0, 0, 0.45], ["Si", "3b", 0, 0, 0.5], ["Si", "6c", 0, 0, 0.1004], ["Si", "6c", 0, 0, 0.2992]], "relaxed_in": "r²SCAN", "before_relaxation": {"source": "a guess, made by putting other elements into another crystal's structure, and relaxing or resizing it with learned potentials", "space_group": "R-3m", "cell": {"a": 3.958, "c": 48.454}, "sites": [["V", "3a", 0, 0, 0], ["Mn", "6c", 0, 0, 0.1999], ["Mn", "6c", 0, 0, 0.4002], ["Co", "6c", 0, 0, 0.0495], ["Co", "6c", 0, 0, 0.15], ["Co", "6c", 0, 0, 0.25], ["Co", "6c", 0, 0, 0.3494], ["Co", "6c", 0, 0, 0.45], ["Si", "3b", 0, 0, 0.5], ["Si", "6c", 0, 0, 0.1004], ["Si", "6c", 0, 0, 0.2994]]}}, "notes_on_the_results": {"notes": ["The formation energy is relative to bcc V, antiferromagnetic δ-Mn (lower in r²SCAN than its usual form), ferromagnetic fcc Co (lower in r²SCAN than its usual form) and diamond Si.", "The relaxed crystal is itself among the listed phases, one built by analogy with a form of CrMn₄Co₁₀Si₅."]}, "run_times": {"relaxation_and_ground_state": ["The learned potential PET-OMat, first guess at the structure, which DFT may not use (20 atoms): 9 s on 4 vCPUs (Intel Xeon).", "r²SCAN single point (20 atoms, 49 k-points, spin-polarised): 24 s on 4 vCPUs (Intel Xeon).", "r²SCAN single point, 52 runs (spin-polarised): from 8 s (20 atoms, 200 k-points, light settings) to 5.2 min (40 atoms, 625 k-points) on 16 vCPUs, summing to 42 min.", "r²SCAN relaxation, 3 runs (spin-polarised): from 43 s to 54 s (both of those: 40 atoms, 100 k-points, 6 steps) on 16 vCPUs, summing to 2.4 min.", "r²SCAN single point with band energies, 3 runs (20 atoms, 1,250 k-points, spin-polarised): from 56 s (bands at 11 k-points) to 2.3 min (bands at 148 k-points) on 16 vCPUs, summing to 4.2 min.", "Together these used 13 vCPU-hours."]}}